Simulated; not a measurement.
{"formula": "Hf8RhCu3", "space_group": "P4/mmm", "property": "electric field gradients and quadrupole couplings", "method": {"name": "r²SCAN", "program": "dft", "known_error": "In our tests on 74 crystals, 83 quadrupole couplings of various elements lay typically 10% from the measured ones, and within 25% four times in five, though small ones can be far off."}, "notes": ["The gradients are for atoms at rest. Vzz is the tensor's principal value of largest size. A coupling is the size of eQVzz/h, for the isotope's tabulated quadrupole moment Q (Stone, IAEA, INDC(NDS)-0833, 2021). A site's number counts its element's sites in the structure's order.", "Spin–orbit coupling is left out, which can move the gradients at and beside Hf. In our tests it moved some heavy elements' by next to nothing, and Bi's in Bi₂Se₃ by over half."], "caution": "Some of these results are doubtful; see the notes after them.", "structure": {"cell": {"a": 3.187, "c": 21.961}, "sites": [["Hf", "2g", 0, 0, 0.1702], ["Hf", "2g", 0, 0, 0.3273], ["Hf", "2h", 0.5, 0.5, 0.0764], ["Hf", "2h", 0.5, 0.5, 0.4216], ["Rh", "1a", 0, 0, 0], ["Cu", "1b", 0, 0, 0.5], ["Cu", "2h", 0.5, 0.5, 0.2488]], "relaxed_in": "r²SCAN", "starting_structure": "a calculated one, made by putting other elements into a structure from the Materials Project or the Crystallography Open Database and relaxing it with the learned potential PET-OMat"}, "values": {"sites": {"Hf1": {"Vzz_1e21_V_per_m2": 8.25, "asymmetry": 0.0, "isotope": "177Hf", "quadrupole_coupling_size_MHz": 672, "highest_NQR_line_MHz": 144}, "Hf2": {"Vzz_1e21_V_per_m2": -2.39, "asymmetry": 0.0, "isotope": "177Hf", "quadrupole_coupling_size_MHz": 195, "highest_NQR_line_MHz": 41.8}, "Hf3": {"Vzz_1e21_V_per_m2": -1.15, "asymmetry": 0.0, "isotope": "177Hf", "quadrupole_coupling_size_MHz": 93.8, "highest_NQR_line_MHz": 20.1}, "Hf4": {"Vzz_1e21_V_per_m2": null}, "Rh": {"Vzz_1e21_V_per_m2": -1.44, "asymmetry": 0.0}, "Cu1": {"Vzz_1e21_V_per_m2": -4.43, "asymmetry": 0.0, "Vzz_axis": "along c", "isotope": "63Cu", "quadrupole_coupling_size_MHz": 23.5, "highest_NQR_line_MHz": 11.8}, "Cu2": {"Vzz_1e21_V_per_m2": -4.11, "asymmetry": 0.0, "Vzz_axis": "along c", "isotope": "63Cu", "quadrupole_coupling_size_MHz": 21.9, "highest_NQR_line_MHz": 10.9}}}, "ground_state": {"method": "r²SCAN", "program": "dft", "energy_above_hull_meV_per_atom": 3, "magnetic_order": "none"}, "notes_on_the_results": {"notes": ["In 10²¹ V/m², Vzz comes out as +0.21 (asymmetry 0.00) at Hf4. That isn't given as a value, since it changes much with the k-points.", "By Löwdin's projections, Cu1's d orbitals hold 9.66 electrons, and dxy + dx²−y² − (dxz + dyz)/2 − dz² is −0.02, with z along the axis of Vzz; Cu2's d orbitals hold 9.66 electrons, and dxy + dx²−y² − (dxz + dyz)/2 − dz² is −0.02, with z along the axis of Vzz. These counts move charge from anions to cations, so they compare only between sites with like neighbours, and to about 0.03 electron. A positive imbalance makes Vzz more positive, but uneven p orbitals, which aren't counted, often outweigh it.", "At Hf1, Hf2, Hf3 and Rh, a coarser mesh of k-points may change the gradient by up to a quarter, or by 0.04 × 10²¹ V/m² where it is small."]}, "run_times": {"this_property": ["r²SCAN single point with electric field gradients (12 atoms, 784 k-points): 32 s on 16 vCPUs (AMD EPYC).", "r²SCAN single point with electric field gradients (12 atoms, 484 k-points): 69 s on 4 vCPUs (Intel Xeon).", "r²SCAN single point (12 atoms, 484 k-points): 63 s on 4 vCPUs (AMD EPYC).", "Together these used 17 vCPU-minutes."]}}